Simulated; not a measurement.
{"material": "In₀.₁₈₇₅Al₀.₁₂₅Ga₀.₆₈₇₅N/Al₀.₁₈₇₅Ga₀.₈₁₂₅N on ZnO(0001)", "family": "junctions of wurtzite nitrides and oxides", "design": {"substrate": "ZnO", "face": "0001", "first": "In0.1875Al0.125Ga0.6875N", "second": "Al0.1875Ga0.8125N"}, "junction": "In₀.₁₈₇₅Al₀.₁₂₅Ga₀.₆₈₇₅N/Al₀.₁₈₇₅Ga₀.₈₁₂₅N on ZnO(0001)", "substrate": "ZnO", "face": "0001", "method": "VASP. Each layer is strained to the substrate's lattice and relaxed in r²SCAN+rVV10. Its band edges are HSE06's, plus the shift that spin–orbit coupling gives the valence edge in r²SCAN. A superlattice of the two, relaxed in r²SCAN, lines them up. An alloy's conduction edge is the centre of its lowest unfolded valley.", "check_against_measurements": {"summary": "Against ten measured wurtzite junctions, all with GaN or ZnO as one side, changes in the barrier for holes were worse than predicting none. That comes from ScAlN on GaN, which missed a second-hand value (Jin et al., 2020, as quoted by Lonergan et al., 2026) by 0.79 eV. Our DFT code gives the same barrier within 0.01, and the cause is unchecked. Scandium was left out of these rules after that was seen. The other nine missed by 0.07 on average, where their measured barriers average only 0.11 and none is over 0.25, so they miss the bar too. Of four barriers for electrons, two came out at about half the measured value, and one at over twice it. Larger barriers are unchecked, and the gaps weren't scored.", "properties": {"barrier for electrons": {"bar": "missed, with only four measured junctions against the six needed, which were 0.18 eV off on barriers that average 0.33", "least_change_taken_as_resolved": "0.35 eV"}, "barrier for holes": {"bar": "missed, with an error in a change of 0.25 eV, or 0.09 without one junction with scandium, where predicting no change has 0.17 and the bar is half of that", "least_change_taken_as_resolved": "0.35 eV"}}, "failed": {"barrier for holes, counting one junction with scandium, which was then left out of the family": "an error in a change of 0.25 eV, against a bar of 0.09 and 0.17 for predicting no change"}}, "limits": "The atoms are at rest and the interfaces abrupt. Each layer is taken as coherent and uniform, whether or not it could be grown so. This method's gaps are mostly too small, by up to about 0.3 eV in cubic III–V compounds, 0.5 in cubic II–VI ones and 0.9 in ZnO, so it can close a narrow gap that is really open. On this polar face the layers' polarisation gives them fields. The barriers are the steps at the interfaces, without those. An alloy's small cell can split its top valence bands without any strain, which lifts its valence edge. The small cell also mixes the valleys, so the conduction edge can lie 0.3 eV above the cell's lowest level, and is then uncertain by about 0.1. The line-up is the mean over two cuts of the alloy's cell, of which the first is shown.", "definition": "A barrier is the step in energy that a carrier meets in passing from the first layer into the second, as the mean of the superlattice's two interfaces. For electrons it is the second layer's conduction edge less the first's, and for holes the first layer's valence edge less the second's.", "barriers_eV": {"HSE06": {"electrons": 0.49, "holes": 0.13}, "HSE06 with spin–orbit coupling": {"electrons": 0.49, "holes": 0.131}}, "alignment_as_calculated": "of type I, with both carriers in the first layer, though its smaller barrier is near enough to zero for the method's error to change the type", "fields_along_0001_in_the_superlattices_layers_MV_per_cm": [-1.8, 1.3], "first_layer": {"material": "In0.1875Al0.125Ga0.6875N", "cell": "one special quasirandom structure of 32 atoms", "unstrained_a_by_Vegards_law_A": 3.24, "mean_strain_in_plane_percent": -0.37, "strain_along_growth_axis_percent": 0.25, "mean_tensile_stress_in_plane_GPa": -1.6, "mean_bond_lengths_A": {"Al–N": 1.911, "Ga–N": 1.957, "In–N": 2.103}, "band_gap_eV": {"HSE06": 2.723, "HSE06 with spin–orbit coupling": 2.722}, "HSE06_valleys_above_conduction_edge_eV": {"Γ": [0.0], "U": [2.37, 2.38, 2.37], "K": [3.31], "M": [3.37, 3.33, 3.38]}, "r2SCAN_splitting_of_top_two_valence_bands_by_strain_and_the_cells_low_symmetry_eV": 0.014, "structure_before_relaxing": {"cell_A": [[6.456, 0.0, 0.0], [-3.228, 5.591, 0.0], [0.0, 0.0, 10.533]], "symbols": ["Ga", "N", "In", "N", "Ga", "N", "Ga", "N", "In", "N", "Ga", "N", "Ga", "N", "Ga", "N", "Ga", "N", "Al", "N", "Ga", "N", "Ga", "N", "Ga", "N", "Al", "N", "Ga", "N", "In", "N"], "positions_A": [[0.0, 1.864, 1.317], [0.0, 1.864, 3.292], [1.614, 0.932, 3.95], [1.614, 0.932, 0.658], [0.0, 1.864, 6.583], [0.0, 1.864, 8.558], [1.614, 0.932, 9.217], [1.614, 0.932, 5.925], [-1.614, 4.659, 1.317], [-1.614, 4.659, 3.292], [0.0, 3.727, 3.95], [0.0, 3.727, 0.658], [-1.614, 4.659, 6.583], [-1.614, 4.659, 8.558], [0.0, 3.727, 9.217], [0.0, 3.727, 5.925], [3.228, 1.864, 1.317], [3.228, 1.864, 3.292], [4.842, 0.932, 3.95], [4.842, 0.932, 0.658], [3.228, 1.864, 6.583], [3.228, 1.864, 8.558], [4.842, 0.932, 9.217], [4.842, 0.932, 5.925], [1.614, 4.659, 1.317], [1.614, 4.659, 3.292], [3.228, 3.727, 3.95], [3.228, 3.727, 0.658], [1.614, 4.659, 6.583], [1.614, 4.659, 8.558], [3.228, 3.727, 9.217], [3.228, 3.727, 5.925]]}, "structure_after_relaxing": {"cell_A": [[6.456, 0.0, 0.0], [-3.228, 5.591, 0.0], [0.0, 0.0, 10.537]], "symbols": ["Ga", "N", "In", "N", "Ga", "N", "Ga", "N", "In", "N", "Ga", "N", "Ga", "N", "Ga", "N", "Ga", "N", "Al", "N", "Ga", "N", "Ga", "N", "Ga", "N", "Al", "N", "Ga", "N", "In", "N"], "positions_A": [[-0.004, 1.879, 1.265], [-0.138, 1.904, 3.227], [1.595, 0.967, 3.988], [1.628, 1.049, 0.61], [-0.029, 1.858, 6.618], [-0.017, 1.859, 8.577], [1.629, 0.942, 9.169], [1.6, 0.934, 6.099], [-1.582, 4.661, 1.339], [-1.648, 4.534, 3.45], [-0.002, 3.705, 3.983], [0.12, 3.687, 0.588], [-1.608, 4.64, 6.579], [-1.52, 4.701, 8.533], [0.025, 3.734, 9.172], [0.002, 3.702, 5.939], [3.242, 1.867, 1.339], [3.349, 1.932, 3.303], [4.841, 0.949, 3.924], [4.839, 0.919, 0.655], [3.252, 1.845, 6.571], [3.251, 1.753, 8.504], [4.832, 0.918, 9.213], [4.852, 0.94, 5.84], [1.606, 4.662, 1.372], [1.64, 4.68, 3.367], [3.225, 3.71, 3.978], [3.128, 3.683, 0.766], [1.602, 4.676, 6.519], [1.519, 4.731, 8.458], [3.2, 3.725, 9.199], [3.218, 3.712, 5.904]]}}, "second_layer": {"material": "Al0.1875Ga0.8125N", "cell": "one special quasirandom structure of 32 atoms", "unstrained_a_by_Vegards_law_A": 3.167, "mean_strain_in_plane_percent": 1.93, "strain_along_growth_axis_percent": -0.86, "mean_tensile_stress_in_plane_GPa": 8.4, "mean_bond_lengths_A": {"Al–N": 1.915, "Ga–N": 1.965}, "band_gap_eV": {"HSE06": 3.343, "HSE06 with spin–orbit coupling": 3.342}, "HSE06_valleys_above_conduction_edge_eV": {"Γ": [0.0], "U": [2.08, 2.09, 2.08], "M": [2.71, 2.73, 2.71], "K": [3.08]}, "r2SCAN_splitting_of_top_two_valence_bands_by_strain_and_the_cells_low_symmetry_eV": 0.119, "structure_before_relaxing": {"cell_A": [[6.456, 0.0, 0.0], [-3.228, 5.591, 0.0], [0.0, 0.0, 10.167]], "symbols": ["Al", "N", "Ga", "N", "Ga", "N", "Ga", "N", "Ga", "N", "Ga", "N", "Ga", "N", "Ga", "N", "Al", "N", "Ga", "N", "Ga", "N", "Ga", "N", "Ga", "N", "Al", "N", "Ga", "N", "Ga", "N"], "positions_A": [[0.0, 1.864, 1.271], [0.0, 1.864, 3.177], [1.614, 0.932, 3.813], [1.614, 0.932, 0.635], [0.0, 1.864, 6.354], [0.0, 1.864, 8.261], [1.614, 0.932, 8.896], [1.614, 0.932, 5.719], [-1.614, 4.659, 1.271], [-1.614, 4.659, 3.177], [0.0, 3.727, 3.813], [0.0, 3.727, 0.635], [-1.614, 4.659, 6.354], [-1.614, 4.659, 8.261], [0.0, 3.727, 8.896], [0.0, 3.727, 5.719], [3.228, 1.864, 1.271], [3.228, 1.864, 3.177], [4.842, 0.932, 3.813], [4.842, 0.932, 0.635], [3.228, 1.864, 6.354], [3.228, 1.864, 8.261], [4.842, 0.932, 8.896], [4.842, 0.932, 5.719], [1.614, 4.659, 1.271], [1.614, 4.659, 3.177], [3.228, 3.727, 3.813], [3.228, 3.727, 0.635], [1.614, 4.659, 6.354], [1.614, 4.659, 8.261], [3.228, 3.727, 8.896], [3.228, 3.727, 5.719]]}, "structure_after_relaxing": {"cell_A": [[6.456, 0.0, 0.0], [-3.228, 5.591, 0.0], [0.0, 0.0, 10.195]], "symbols": ["Al", "N", "Ga", "N", "Ga", "N", "Ga", "N", "Ga", "N", "Ga", "N", "Ga", "N", "Ga", "N", "Al", "N", "Ga", "N", "Ga", "N", "Ga", "N", "Ga", "N", "Al", "N", "Ga", "N", "Ga", "N"], "positions_A": [[-0.0, 1.862, 1.255], [0.0, 1.864, 3.148], [1.614, 0.938, 3.784], [1.617, 0.972, 0.698], [0.0, 1.861, 6.356], [0.0, 1.861, 8.311], [1.616, 0.934, 8.924], [1.614, 0.934, 5.741], [-1.616, 4.657, 1.266], [-1.649, 4.639, 3.221], [-0.0, 3.722, 3.796], [-0.0, 3.689, 0.677], [-1.62, 4.658, 6.344], [-1.616, 4.662, 8.307], [-0.0, 3.727, 8.913], [-0.0, 3.725, 5.751], [3.228, 1.865, 1.267], [3.228, 1.907, 3.168], [4.842, 0.938, 3.784], [4.839, 0.972, 0.698], [3.228, 1.868, 6.345], [3.228, 1.863, 8.301], [4.84, 0.934, 8.924], [4.842, 0.934, 5.741], [1.616, 4.657, 1.266], [1.649, 4.639, 3.221], [3.228, 3.722, 3.793], [3.228, 3.685, 0.672], [1.62, 4.658, 6.344], [1.616, 4.662, 8.307], [3.228, 3.725, 8.916], [3.228, 3.724, 5.695]]}}, "superlattice_before_relaxing": {"cell_A": [[6.456, 0.0, 0.0], [-3.228, 5.591, 0.0], [0.0, 0.0, 31.098]], "symbols": ["Ga", "N", "In", "N", "Ga", "N", "Ga", "N", "In", "N", "Ga", "N", "Ga", "N", "Ga", "N", "Ga", "N", "Al", "N", "Ga", "N", "Ga", "N", "Ga", "N", "Al", "N", "Ga", "N", "In", "N", "Ga", "N", "In", "N", "In", "N", "Ga", "N", "Ga", "N", "Al", "N", "Ga", "N", "Al", "N", "Al", "N", "Ga", "N", "Ga", "N", "Ga", "N", "Ga", "N", "Ga", "N", "Ga", "N", "Ga", "N", "Al", "N", "Ga", "N", "Ga", "N", "Ga", "N", "Ga", "N", "Al", "N", "Ga", "N", "Ga", "N", "Al", "N", "Ga", "N", "Ga", "N", "Ga", "N", "Al", "N", "Ga", "N", "Ga", "N", "Al", "N"], "positions_A": [[-0.004, 1.879, 1.265], [-0.138, 1.904, 3.227], [1.595, 0.967, 3.988], [1.628, 1.049, 0.61], [-0.029, 1.858, 6.618], [-0.017, 1.859, 8.577], [1.629, 0.942, 9.169], [1.6, 0.934, 6.099], [-1.582, 4.661, 1.339], [-1.648, 4.534, 3.45], [-0.002, 3.705, 3.983], [0.12, 3.687, 0.588], [-1.608, 4.64, 6.579], [-1.52, 4.701, 8.533], [0.025, 3.734, 9.172], [0.002, 3.702, 5.939], [3.242, 1.867, 1.339], [3.349, 1.932, 3.303], [4.841, 0.949, 3.924], [4.839, 0.919, 0.655], [3.252, 1.845, 6.571], [3.251, 1.753, 8.504], [4.832, 0.918, 9.213], [4.852, 0.94, 5.84], [1.606, 4.662, 1.372], [1.64, 4.68, 3.367], [3.225, 3.71, 3.978], [3.128, 3.683, 0.766], [1.602, 4.676, 6.519], [1.519, 4.731, 8.458], [3.2, 3.725, 9.199], [3.218, 3.712, 5.904], [-0.004, 1.879, 11.802], [-0.138, 1.904, 13.763], [1.595, 0.967, 14.525], [1.628, 1.049, 11.146], [-1.582, 4.661, 11.876], [-1.648, 4.534, 13.987], [-0.002, 3.705, 14.519], [0.12, 3.687, 11.124], [3.242, 1.867, 11.875], [3.349, 1.932, 13.84], [4.841, 0.949, 14.46], [4.839, 0.919, 11.192], [1.606, 4.662, 11.909], [1.64, 4.68, 13.904], [3.225, 3.71, 14.515], [3.128, 3.683, 11.302], [-0.0, 1.862, 17.06], [-0.0, 1.864, 18.953], [1.614, 0.938, 19.589], [1.617, 0.972, 16.503], [-0.0, 1.861, 22.161], [0.0, 1.861, 24.115], [1.616, 0.934, 24.729], [1.614, 0.934, 21.546], [-1.616, 4.657, 17.07], [-1.649, 4.639, 19.026], [-0.0, 3.722, 19.601], [-0.0, 3.689, 16.482], [-1.62, 4.658, 22.149], [-1.616, 4.662, 24.112], [-0.0, 3.727, 24.718], [-0.0, 3.725, 21.556], [3.228, 1.865, 17.071], [3.228, 1.907, 18.973], [4.842, 0.938, 19.589], [4.839, 0.972, 16.503], [3.228, 1.868, 22.15], [3.228, 1.863, 24.106], [4.84, 0.934, 24.729], [4.842, 0.934, 21.546], [1.616, 4.657, 17.07], [1.649, 4.639, 19.026], [3.228, 3.722, 19.598], [3.228, 3.685, 16.477], [1.62, 4.658, 22.149], [1.616, 4.662, 24.112], [3.228, 3.725, 24.72], [3.228, 3.724, 21.5], [-0.0, 1.862, 27.255], [-0.0, 1.864, 29.148], [1.614, 0.938, 29.784], [1.617, 0.972, 26.698], [-1.616, 4.657, 27.266], [-1.649, 4.639, 29.222], [-0.0, 3.722, 29.796], [-0.0, 3.689, 26.677], [3.228, 1.865, 27.267], [3.228, 1.907, 29.168], [4.842, 0.938, 29.784], [4.839, 0.972, 26.698], [1.616, 4.657, 27.266], [1.649, 4.639, 29.222], [3.228, 3.722, 29.794], [3.228, 3.685, 26.673]]}, "superlattice_after_relaxing": {"cell_A": [[6.456, 0.0, 0.0], [-3.228, 5.591, 0.0], [0.0, 0.0, 31.098]], "symbols": ["Ga", "N", "In", "N", "Ga", "N", "Ga", "N", "In", "N", "Ga", "N", "Ga", "N", "Ga", "N", "Ga", "N", "Al", "N", "Ga", "N", "Ga", "N", "Ga", "N", "Al", "N", "Ga", "N", "In", "N", "Ga", "N", "In", "N", "In", "N", "Ga", "N", "Ga", "N", "Al", "N", "Ga", "N", "Al", "N", "Al", "N", "Ga", "N", "Ga", "N", "Ga", "N", "Ga", "N", "Ga", "N", "Ga", "N", "Ga", "N", "Al", "N", "Ga", "N", "Ga", "N", "Ga", "N", "Ga", "N", "Al", "N", "Ga", "N", "Ga", "N", "Al", "N", "Ga", "N", "Ga", "N", "Ga", "N", "Al", "N", "Ga", "N", "Ga", "N", "Al", "N"], "positions_A": [[-0.015, 1.879, 1.303], [-0.136, 1.906, 3.252], [1.608, 0.966, 3.966], [1.616, 1.051, 0.671], [-0.031, 1.862, 6.594], [-0.018, 1.863, 8.564], [1.626, 0.948, 9.163], [1.599, 0.937, 6.084], [-1.628, 4.641, 1.311], [-1.657, 4.534, 3.431], [-0.001, 3.714, 3.96], [0.105, 3.681, 0.643], [-1.607, 4.646, 6.572], [-1.519, 4.706, 8.532], [0.024, 3.734, 9.168], [-0.0, 3.71, 5.925], [3.239, 1.891, 1.313], [3.353, 1.953, 3.285], [4.838, 0.951, 3.908], [4.836, 0.926, 0.684], [3.248, 1.847, 6.562], [3.249, 1.757, 8.5], [4.832, 0.921, 9.201], [4.843, 0.94, 5.83], [1.624, 4.649, 1.334], [1.654, 4.679, 3.344], [3.225, 3.716, 3.982], [3.118, 3.673, 0.578], [1.598, 4.679, 6.511], [1.518, 4.733, 8.456], [3.201, 3.729, 9.193], [3.217, 3.717, 5.906], [-0.004, 1.879, 11.804], [-0.134, 1.9, 13.773], [1.608, 0.968, 14.523], [1.628, 1.052, 11.146], [-1.58, 4.664, 11.87], [-1.641, 4.536, 13.987], [0.007, 3.707, 14.516], [0.121, 3.686, 11.126], [3.246, 1.866, 11.866], [3.358, 1.927, 13.832], [4.842, 0.949, 14.476], [4.842, 0.922, 11.185], [1.607, 4.666, 11.902], [1.645, 4.685, 13.904], [3.228, 3.705, 14.493], [3.129, 3.685, 11.302], [-0.015, 1.854, 17.092], [-0.016, 1.863, 18.973], [1.616, 0.934, 19.572], [1.615, 0.968, 16.649], [0.004, 1.86, 22.163], [0.002, 1.862, 24.118], [1.616, 0.933, 24.742], [1.615, 0.932, 21.536], [-1.624, 4.624, 17.072], [-1.652, 4.622, 19.027], [0.002, 3.721, 19.605], [0.011, 3.666, 16.477], [-1.619, 4.659, 22.151], [-1.616, 4.663, 24.114], [-0.003, 3.727, 24.732], [0.003, 3.725, 21.558], [3.246, 1.865, 17.083], [3.245, 1.909, 18.979], [4.841, 0.93, 19.609], [4.846, 0.972, 16.413], [3.225, 1.866, 22.155], [3.226, 1.864, 24.111], [4.841, 0.937, 24.735], [4.841, 0.929, 21.558], [1.626, 4.654, 17.043], [1.655, 4.638, 19.008], [3.229, 3.719, 19.61], [3.217, 3.664, 16.403], [1.62, 4.654, 22.165], [1.616, 4.66, 24.124], [3.232, 3.725, 24.734], [3.225, 3.724, 21.506], [-0.002, 1.862, 27.269], [-0.005, 1.861, 29.159], [1.617, 0.964, 29.813], [1.616, 0.972, 26.711], [-1.616, 4.662, 27.301], [-1.649, 4.644, 29.269], [0.024, 3.718, 29.803], [-0.004, 3.691, 26.692], [3.231, 1.865, 27.277], [3.233, 1.904, 29.172], [4.839, 0.935, 29.814], [4.84, 0.977, 26.699], [1.617, 4.665, 27.269], [1.65, 4.65, 29.214], [3.206, 3.715, 29.8], [3.232, 3.687, 26.687]]}, "run_times": ["r²SCAN+rVV10 relaxation of a strained layer in VASP, 2 runs (32 atoms): 1,373 to 2,882 s each on 16 vCPUs (AMD EPYC).", "r²SCAN and HSE06 levels of a strained layer in VASP, 2 runs (32 atoms): 4,313 to 4,816 s each on 16 vCPUs (AMD EPYC, Intel Xeon).", "r²SCAN levels of a strained layer, without and with spin–orbit coupling, in VASP, 2 runs (32 atoms): 700 to 1,017 s each on 16 vCPUs (AMD EPYC).", "r²SCAN relaxation of the superlattice in VASP, 2 runs (96 atoms): 2,275 to 2,341 s each on 60 vCPUs (Intel Xeon)."]}